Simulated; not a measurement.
{"step": "HCOO* → CO2* + H*", "face": "Mo(111)", "about": "Part of a network of reactions for the thermal atomic layer deposition of Mo on itself. The slab was cut from the crystal at rev-vdW-DF2's lattice (a = 3.149 Å), and is 9.7 Å thick, with its lowest 50% of atoms held. In rev-vdW-DF2 its surface energy is 8% above that of the lowest face that was tried, (110). In rev-vdW-DF2's tests of this slab with Cl, CO and an adatom, a finer k-mesh than the energies' moved an energy of adsorption by up to 0.03 eV (1.5%), a wider cell (where the site was the same) by 0.010 eV (0.6%), and more held layers by 0.06 eV (3.7%), where the percentages are of those energies' mean size.", "method": "Plane-wave PAW DFT in our DFT code. rev-vdW-DF2 made the structures and vibrations, from starts that learned potentials proposed, and r²SCAN+rVV10, optB88-vdW and RPBE are single points on those structures. optB88-vdW is close kin to rev-vdW-DF2, so their agreement shows little, and RPBE has no dispersion, so it binds large fragments too weakly. A star marks what is adsorbed. Each fragment is alone in its cell on a clean face, where a film that grows is crowded and rough. Energies are electronic, with no zero-point energy unless they say so. The slab is Mo84, with its lowest 42 atoms held, in a cell of 1.20 nm² by 27.5 Å, with a dipole correction. Its k-mesh is 2×2 shifted for structures and 3×3 shifted for energies, which are extrapolated from a Gaussian smearing of 0.2 eV. Each energy had a search for lower electronic states. rev-vdW-DF2's also tested for a magnet, and the other methods have spin only where it found one. Wavenumbers are with the slab held still, so by the reduced mass the stretch of a bond to one of its atoms is too low, by up to about half where that atom is much the lighter. Reactants and products are each at their lowest found, and apart, from runs that aren't among those timed here. Atoms count as bonded within 1.22 times the sum of their covalent radii plus 0.1 Å, and hollows of different stacking aren't told apart.", "search": "The learned potential PET-MAD began 18 scans and 40 guesses with the bonds half made, and refined the lowest, which it also tried at 24 other places. Another learned potential climbed from 32 copies of the lowest tops. DFT tried 1 of the lowest paths, and a lower one may exist. Moves between sites and conformers are taken to be faster than the step. One calculator jumped between all these structures, which is the likely cause of any warning on its trajectory's energy.", "known_errors": ["Against 15 barriers of small molecules on Ru, Rh, Ir and NiAl, derived from measurements (three are those of functionals that match molecular beams, one of them RPBE), the mean absolute error was 0.41 eV (46% of the mean size) in rev-vdW-DF2, 0.50 (55%) in r²SCAN+rVV10, 0.35 (39%) in optB88-vdW and 0.16 (18%) in RPBE. On average rev-vdW-DF2 put the 7 from the gas 0.56 eV (77%) too low, the 5 splittings on the surface 0.29 eV (31%) too low and the 3 recombinations 0.28 eV (22%) too high. In rev-vdW-DF2, 29 differences between them of over 0.2 eV (0.87 on average) were 58% off, and 86% had the right sign. So rev-vdW-DF2 missed our pass mark (0.2 eV and 25%, with differences under 50% off and 85% right in sign). RPBE met it. Trends between faces are barely tested. No measured case had a halogen, a precursor or a large ligand, or was on Mo or a silicide.", "A random 162 steps were searched again on PET-MAD alone, about three times as hard and from another seed. In rev-vdW-DF2 its top was over 0.1 eV lower (about 14% of a typical barrier) in 24, and that much higher in 11. Only 10 of the lower ones were converged saddles that lead to the products, and those were at most 0.5 eV lower.", "As a test of the program alone, VASP made r²SCAN+rVV10 single points on the same structures for 1099 steps of smaller fragments without spin. Its barriers differed from our DFT code's by a mean 0.004 eV (0.6% of their mean size), and by at most 0.03."], "outcome": "On the lowest proposed path DFT couldn't converge this step's saddle, so the barrier is only an estimate, which may be too high or too low. The top is no stationary point: DFT relaxed it with its reacting coordinates held where PET-MAD's path was highest, and with springs on any other bond within the adsorbate that was about to part. ", "reaction_energy_eV": {"rev-vdW-DF2": -0.33, "r²SCAN+rVV10": -0.36, "optB88-vdW": -0.29, "RPBE": -0.36, "range": "0.07 eV, 21% of their mean size (0.07 eV without RPBE)", "signs": "agree"}, "in_rev-vdW-DF2": {"apart": {"HCOO*": "O to 2 Mo; O to 1 Mo", "H*": "H to 2 Mo", "CO2*": "O to 1 Mo (×2); C to 3 Mo"}, "at_the_top": {"bonds_to_the_slab_Å": {"O1–Mo(s)": [1.97], "C2–Mo(s)": [2.29, 2.49], "O4–Mo(s)": [1.95]}, "own_bonds_Å": {"O1–C2": 1.38, "C2–H3": 1.14, "C2–O4": 1.38}, "bader_charge_e": -1.27, "bader_charges_e": {"O1": -1.05, "C2": 0.81, "H3": -0.01, "O4": -1.02}, "work_function_eV": {"clean": 4.27, "with_it": 4.65}, "d_band_centre_of_the_bonded_atoms_when_clean_eV": -0.13, "largest_move_of_a_slab_atom_Å": 0.22, "wavenumbers_cm-1": "89 108 181 360 368 463 616 804 991 1090 1227 2485", "structure_Å": "O1 0.00 0.00 1.71; C2 1.35 -0.18 1.47; H3 1.68 -1.20 1.85; O4 2.19 0.81 1.94; Mo(s) -1.18 -0.05 0.13; Mo(s) 1.30 -0.56 -0.79; Mo(s) 2.85 1.33 0.18"}}, "run_times": ["a search for a fragment's poses with the learned potential PET-MAD (88 atoms): 463 s on 16 vCPUs (Intel Xeon).", "a search for a step's saddles with the learned potential PET-MAD (88 atoms): 548 s on 16 vCPUs (Intel Xeon).", "rev-vdW-DF2 search for a saddle and its ends in our DFT code, with the learned potential PET-MAD choosing the steps (88 atoms): 3,798 s on 16 vCPUs (AMD EPYC).", "rev-vdW-DF2 relaxation of a slab in our DFT code (84 atoms): 71 s on 16 vCPUs (Intel Xeon).", "rev-vdW-DF2 single point on a slab in our DFT code, with a search for lower electronic states, 3 runs (84 to 88 atoms): 73 to 2,530 s each on 16 vCPUs (AMD EPYC, Intel Xeon).", "r²SCAN+rVV10 single point on a slab in our DFT code, with a search for lower electronic states, 2 runs (84 to 88 atoms): 220 to 463 s each on 16 vCPUs (AMD EPYC, Intel Xeon).", "optB88-vdW single point on a slab in our DFT code, with a search for lower electronic states, 2 runs (84 to 88 atoms): 70 to 110 s each on 16 vCPUs (AMD EPYC).", "RPBE single point on a slab in our DFT code, with a search for lower electronic states, 2 runs (84 to 88 atoms): 80 to 89 s each on 16 vCPUs (AMD EPYC).", "searches for saddles and their ends with a learned potential, and not DFT (88 atoms): 23 s on one shared H100.", "rev-vdW-DF2 force constants of an adsorbate by finite differences in our DFT code (88 atoms): 423 s on 16 vCPUs (AMD EPYC)."]}